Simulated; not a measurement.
{"material": "amorphous Al₆₀Hf₁₈Ti₁₄La₈ oxide", "family": "amorphous high-κ oxides", "design": {"base": "Al", "second": "Hf", "second_percent": 18, "third": "Ti", "third_percent": 14, "fourth": "La", "fourth_percent": 8, "nitrogen": 0}, "nominal_atomic_percent": {"Al": 22.56, "Hf": 6.77, "La": 3.01, "O": 62.41, "Ti": 5.26}, "method": "The learned potential PET-MAD-S 1.6 cooled 6 melts of about 102 atoms (starting temperature 3000 to 3500 K) at 67 to 76 K/ps, with its pressure corrected to DFT's, to 45% of their starting temperature, and then to 300 K in a few ps. r²SCAN+rVV10 then relaxed each glass's atoms and volume at 0 K. Springs kept the hot anions from pairing. So fast a quench leaves more disorder than a real glass has, and the composition may really crystallise or unmix. VASP then calculated the cells in r²SCAN+rVV10 at one k-point, without spin. A cell counts as relaxed if no force is over 0.15 eV/Å. A learned potential proposes how the ions follow a strain or a field, and directions in which it slides are pinned. That can leave one cell's modulus a fifth too high. The moduli are Voigt's averages, an upper bound. Neighbours are counted within 1.32 times the cation's usual distance to its three nearest anions, and their means are over the cations. The mean bond length averages each kind of bond's median. The formation energy is from the elements' crystals and molecules, whose runs had their own cutoff and k-meshes, with no correction. The electrons' responses are plain r²SCAN's. The spectrum is of independent electrons on a finer mesh, with the empty bands raised by HSE06's shift. Tauc's line is fitted where α is 30,000 to 200,000 per cm, and no gap is given where it ends well below the cells' lowest transitions. The index is at 633 nm, from ε∞ in a finite field, with that spectrum's dispersion.", "check_against_measurements": {"summary": "Against measurements on dense films and bulk glasses of oxides and oxynitrides, this method's mean error, and its root-mean-square error in a change, were: density 1% low and 5% (45 cases); Young's modulus 18% low and 21% (29 cases); index 1% high and 3% (34 cases); dielectric constant κ 3% low and 37% (76 cases); Tauc gap 13% low and 23% (31 cases, and 1 with no value). Over amorphous materials of all sorts, they were 1% high and 2% for 50 bond lengths, and 1% high and 13% for 53 coordination numbers. No formation energy or thermal conductivity was compared.", "properties": {"density": {"bar": "met", "least_change_taken_as_resolved": "12%"}, "Young's modulus": {"bar": "missed, with an error in a change of 21% (23% among films), against a bar of 11% and 64% for predicting no change", "least_change_taken_as_resolved": "26%"}, "refractive index": {"bar": "missed, with an error in a change of 4.1% among films, against a bar of 3.5% and 19% for predicting no change", "least_change_taken_as_resolved": "7%"}, "dielectric constant κ": {"bar": "missed, with an error in a change of 37% (45% among films), against a bar of 15% and 90% for predicting no change", "least_change_taken_as_resolved": "57%"}, "Tauc gap": {"bar": "missed, with an error in a change of 23%, against a bar of 9% and 39% for predicting no change", "least_change_taken_as_resolved": "26%"}, "mean bond length": {"bar": "missed, with an error in a change of 2.7% among films, against a bar of 2% and 22% for predicting no change", "least_change_taken_as_resolved": "4%"}, "mean coordination number": {"bar": "missed, with an error in a change of 13% (15% among films), against a bar of 10% and 69% for predicting no change", "least_change_taken_as_resolved": "17%"}}}, "density_g_per_cm3": {"mean": 4.932, "standard_error": 0.08, "cells": 6}, "youngs_modulus_gpa": {"mean": 134.75, "standard_error": 6.302, "cells": 6}, "refractive_index": {"mean": 1.902, "standard_error": 0.005, "cells": 4}, "static_dielectric_constant": {"mean": 14.248, "standard_error": 0.365, "cells": 4}, "tauc_gap_ev": {"mean": 4.386, "standard_error": 0.059, "cells": 4}, "mean_coordination": {"mean": 5.262, "standard_error": 0.081, "cells": 6}, "mean_bond_length_angstrom": {"mean": 1.969, "standard_error": 0.009, "cells": 6}, "formation_energy_ev_per_atom": {"mean": -3.385, "standard_error": 0.005, "cells": 6}, "reuss_lower_bound_on_youngs_modulus_gpa": 125.124, "neighbours": {"Al": {"O": {"number": 4.594, "median_distance_angstrom": 1.807}}, "Hf": {"O": {"number": 6.537, "median_distance_angstrom": 2.111}}, "La": {"O": {"number": 7.389, "median_distance_angstrom": 2.521}}, "O": {"Al": {"number": 1.668, "median_distance_angstrom": 1.807}, "Hf": {"number": 0.705, "median_distance_angstrom": 2.111}, "La": {"number": 0.35, "median_distance_angstrom": 2.521}, "Ti": {"number": 0.447, "median_distance_angstrom": 1.915}}, "Ti": {"O": {"number": 5.312, "median_distance_angstrom": 1.915}}}, "spectrum": {"note": "Near and below the gap it includes the defect states that so fast a quench leaves.", "photon_energy_ev": [3.4, 3.9, 4.4, 4.9, 5.4, 5.9, 6.4, 6.9, 7.4], "epsilon_2": [0.0, 0.0, 0.004, 0.117, 0.611, 1.155, 1.43, 1.707, 2.232]}, "notes_on_the_results": {"remarks": ["HSE06's highest filled and lowest empty levels at Γ, which may be a defect's, lie 4.60, 4.56, 4.23, 4.06 eV apart in the cells. It puts the six levels on each side of the gap 1.29 eV further apart, on average, than r²SCAN does.", "Tauc's line is fitted to the cells' mean r²SCAN spectrum of independent electrons, raised by that much, where α is 30,000 to 200,000 cm⁻¹. α first reaches 10,000 cm⁻¹ at 4.85 eV and 100,000 cm⁻¹ at 5.60 eV.", "The cells' own indices are 1.887, 1.911, 1.907, 1.901, and those cells' mean density is 4.996 g/cm³."]}, "run_times": ["melt and quench on the learned potential PET-MAD-S 1.6 (with VASP's single points, to correct its pressure), 6 runs (101 to 104 atoms): 3,740 to 7,496 s each on 4 vCPUs (AMD EPYC, Intel Xeon).", "r²SCAN+rVV10 relaxation in VASP, 6 runs (101 to 104 atoms): 313 to 564 s each on 16 vCPUs (AMD EPYC, Intel Xeon).", "r²SCAN response to a field in VASP, 4 runs (101 to 104 atoms): 1,589 to 2,294 s each on 16 vCPUs (AMD EPYC).", "r²SCAN+rVV10 force constants in VASP, 4 runs (101 to 104 atoms): 588 to 1,061 s each on 16 vCPUs (AMD EPYC, Intel Xeon).", "r²SCAN+rVV10 elastic constants in VASP, 6 runs (101 to 104 atoms): 1,023 to 1,742 s each on 16 vCPUs (AMD EPYC).", "HSE06 levels in VASP, 4 runs (101 to 104 atoms): 195 to 281 s each on 16 vCPUs (AMD EPYC, Intel Xeon).", "r²SCAN optical spectrum in VASP, 4 runs (101 to 104 atoms): 538 to 629 s each on 16 vCPUs (AMD EPYC, Intel Xeon)."]}